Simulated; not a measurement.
{"formula": "Ti10CoSnSb4", "space_group": "I422", "property": "plasma frequency and Fermi velocity", "method": {"name": "r²SCAN", "program": "The DFT code and BoltzTraP2 26.3.1", "known_error": "In our tests on 28 metals, its plasma frequencies missed the measured ones by 13% in the median and were mostly too high, most of all in the magnets Fe and FeSn, at 1.7 and 2.6 times the measured."}, "notes": ["BoltzTraP2 interpolated the bands from 1188 irreducible k-points. The sums over the Fermi surface are at 300 K, without spin–orbit coupling. The plasma frequency is Drude's, unscreened. All electrons are taken to have one mean free path λ, which isn't calculated. Correlations that make electrons heavier are left out.", "These are the figures of the magnetic order that is given, and can change much with that order.", "The remaining notes are on the crystal's structure and ground state.", "r²SCAN puts the magnetic metals Cr, Fe and Co too low in energy beside many of their compounds, so one that has been made can seem unstable, most of all where that element is among its competing phases.", "r²SCAN can give a metal moments that are too large, or that the real one lacks, and can choose the wrong order."], "values": {"plasma_frequency_eV": 2.04, "rms_fermi_velocity_1e5_m_per_s": 1.97, "resistivity_times_mean_free_path_1e-16_ohm_m2": 25.0, "lowest_plasma_frequency_eV": 1.58, "highest_plasma_frequency_eV": 2.75, "resistivity_times_mean_free_path_along_best_axis_1e-16_ohm_m2": 14.8, "resistivity_times_mean_free_path_along_worst_axis_1e-16_ohm_m2": 38.1, "spin_polarisation_of_current_percent": 10}, "structure": {"cell": {"a": 10.457, "c": 5.234}, "sites": [["Ti", "4c", 0, 0.5, 0], ["Ti", "16k", 0.0752, 0.2188, 0.2381], ["Co", "2a", 0, 0, 0], ["Sn", "2b", 0, 0, 0.5], ["Sb", "8j", 0.1634, 0.6634, 0.25]], "relaxed_in": "r²SCAN", "starting_structure": "a calculated one, made by putting other elements into a structure from the Materials Project or the Crystallography Open Database and relaxing it with the learned potential PET-OMat"}, "ground_state": {"method": "r²SCAN", "program": "dft", "energy_above_hull_meV_per_atom": 12, "magnetic_order": "ferromagnetic"}, "notes_on_the_results": {"notes": ["The plasma frequency is 1.58 eV in the ab plane and 2.75 along c, with a root mean square of 2.04.", "The resistivity times λ is 38.1 × 10⁻¹⁶ Ω m² in the ab plane and 14.8 along c, with a harmonic mean of 25.0.", "The mean plasma frequency is 1.52 eV for the majority spin and 1.37 eV for the minority spin, which add in squares. In these sums the two spins have 0.32 and 0.42 states per eV and atom, with root-mean-square velocities of 2.23 and 1.75 × 10⁵ m/s. With one relaxation time, the current's spin polarisation is 10%, in favour of the majority spin."]}, "run_times": {"this_property": ["r²SCAN single point with band energies, 11 runs (16 atoms, 320 k-points, spin-polarised): from 42 s (bands at 42 k-points) to 2.9 min (bands at 468 k-points) on 16 vCPUs (AMD EPYC), summing to 22 min.", "BoltzTraP2, band interpolation and Boltzmann transport, 5 runs (16 atoms): from 5 s (21 bands, 42 irreducible k-points) to 23 s (22 bands, 1,188 irreducible k-points) on 4 vCPUs (AMD EPYC), summing to 48 s.", "Together these used 5.9 vCPU-hours."]}}